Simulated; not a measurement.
{"formula": "Sr6Ag2Au", "space_group": "P2_1/c", "property": "plasma frequency and Fermi velocity", "method": {"name": "r²SCAN", "program": "The DFT code and BoltzTraP2 26.3.1", "known_error": "In our tests on 28 metals, its plasma frequencies missed the measured ones by 13% in the median and were mostly too high, most of all in the magnets Fe and FeSn, at 1.7 and 2.6 times the measured."}, "notes": ["BoltzTraP2 interpolated the bands from 1640 irreducible k-points. The sums over the Fermi surface are at 300 K, without spin–orbit coupling. The plasma frequency is Drude's, unscreened. All electrons are taken to have one mean free path λ, which isn't calculated. Correlations that make electrons heavier are left out."], "values": {"plasma_frequency_eV": 1.95, "rms_fermi_velocity_1e5_m_per_s": 2.78, "resistivity_times_mean_free_path_1e-16_ohm_m2": 38.9, "lowest_plasma_frequency_eV": 1.9, "highest_plasma_frequency_eV": 2.04, "resistivity_times_mean_free_path_along_best_axis_1e-16_ohm_m2": 37.3, "resistivity_times_mean_free_path_along_worst_axis_1e-16_ohm_m2": 40.4}, "structure": {"cell": {"a": 7.579, "b": 8.442, "c": 13.524, "beta": 123.65}, "sites": [["Sr", "4e", 0.0995, 0.1779, 0.4319], ["Sr", "4e", 0.2676, 0.6763, 0.4314], ["Sr", "4e", 0.4043, 0.043, 0.2504], ["Ag", "4e", 0.1955, 0.117, 0.7481], ["Au", "2a", 0, 0, 0]], "relaxed_in": "r²SCAN", "starting_structure": "a calculated one from the Alexandria database"}, "ground_state": {"method": "r²SCAN", "program": "dft", "energy_above_hull_meV_per_atom": 25, "magnetic_order": "none"}, "notes_on_the_results": {"notes": ["The plasma frequency is 2.04 eV at 17° from the normal to the ab plane and 1.90 across that direction, with a root mean square of 1.95. On their own k-mesh, these sums have 0.75 states per eV and atom at the Fermi level.", "The resistivity times λ is 37.3 × 10⁻¹⁶ Ω m² at 25° from the normal to the bc plane, 39.1 along b and 40.4 at 5° from [10−1], with a harmonic mean of 38.9."]}, "run_times": {"this_property": ["r²SCAN single point with band energies, 11 runs (18 atoms, 72 k-points): from 34 s (bands at 93 k-points) to 89 s (bands at 547 k-points) on 16 vCPUs, summing to 11 min.", "BoltzTraP2, band interpolation and Boltzmann transport, 5 runs (18 atoms, 10 bands): from 3 s (33 irreducible k-points) to 13 s (1,640 irreducible k-points) on 4 vCPUs (AMD EPYC), summing to 26 s.", "Together these used 3.1 vCPU-hours."]}}